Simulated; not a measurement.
{"formula": "Na2V(SO4)F3", "space_group": "P-1", "property": "dielectric response", "method": {"name": "r²SCAN+U (U = 1 eV on V) finite displacements for the vibrations and the Born charges, by forces and Berry phases, and HSE06 perturbation theory for the electronic permittivity, at 0 K, in its magnetic order", "program": "dft", "known_error": "In our tests of this method on magnetic insulators in which HSE06 gave a value, most of them with a U, the electronic permittivity was typically 5% from the measured one (12 crystals, whose mean errors reached 10%), and the static one typically 7% (15, many measured at room temperature, whose mean errors reached 21%)."}, "notes": ["Perturbation theory here doesn't take r²SCAN with spin, so the electronic permittivity is HSE06's, on the same structure.", "The indices and the reflectance, at normal incidence, hold well below the gap and above the vibrations, and the polarisability is by Clausius and Mossotti's relation. A single permittivity is a mean over directions, and the single index and the reflectance follow from the mean electronic permittivity. The principal indices are listed lowest first, and the birefringence is their spread.", "Tensors have x along a and y in the plane of a and b, and a Born tensor is that of the atom at its site's listed position, with a row for each direction of the field. An element's sites are numbered in the structure's order.", "The listed frequencies are harmonic, at Γ and transverse, with each degenerate set given once. Stability away from Γ wasn't calculated.", "The remaining notes are on the crystal's structure and ground state.", "In our tests on oxides, the gap in r²SCAN with a U missed measured ones by 0.5 eV on average, and was about as often too wide as too narrow.", "r²SCAN+U can choose the wrong magnetic order, or give one to a crystal that really has none."], "structure": {"cell": {"a": 6.336, "b": 6.408, "c": 7.411, "alpha": 66, "beta": 89.4, "gamma": 85.65}, "sites": [["Na", "2i", 0.2945, 0.3191, 0.2004], ["Na", "2i", 0.4647, 0.2244, 0.7139], ["V", "1a", 0, 0, 0], ["V", "1g", 0, 0.5, 0.5], ["S", "2i", 0.228, 0.7084, 0.7735], ["O", "2i", 0.0472, 0.7068, 0.6466], ["O", "2i", 0.1276, 0.7335, 0.9508], ["O", "2i", 0.3593, 0.8965, 0.6683], ["O", "2i", 0.355, 0.4885, 0.8491], ["F", "2i", 0.0781, 0.2263, 0.7333], ["F", "2i", 0.2651, 0.0218, 0.1066], ["F", "2i", 0.2871, 0.4956, 0.4231]], "relaxed_in": "r²SCAN+U (U = 1 eV on V)", "starting_structure": "a calculated one from the Materials Cloud three-dimensional crystals database, as copied in the data set Massive Atomic Diversity"}, "values": {"static_permittivity": 6.18, "electronic_permittivity": 2.31, "ionic_permittivity": 3.88, "refractive_index": 1.52, "principal_refractive_indices": [1.49, 1.505, 1.56], "birefringence": 0.07, "reflectance_below_the_gap": 0.042, "electronic_polarisability_Å3_per_formula_unit": 9.92, "static_permittivity_tensor": [[6.25, -0.14, -0.61], [-0.14, 5.89, 0.67], [-0.61, 0.67, 6.41]], "electronic_permittivity_tensor": [[2.26, -0.01, 0], [-0.01, 2.36, 0.1], [0, 0.1, 2.29]], "born_charges_e": [{"site": "Na1", "mean": 1.1, "tensor": [[1.22, 0.01, 0.01], [0, 1.01, -0.05], [0.01, 0.04, 1.08]]}, {"site": "Na2", "mean": 1.17, "tensor": [[1.32, -0.01, 0.01], [-0.01, 1.17, 0.03], [0, -0.07, 1.02]]}, {"site": "V1", "mean": 3.45, "tensor": [[3.12, -0.4, 0.19], [-0.17, 4.08, 0.08], [-0.25, 0.75, 3.17]]}, {"site": "V2", "mean": 3.39, "tensor": [[3.14, 0.3, 0.05], [-0.09, 3.22, -0.08], [0.22, -0.05, 3.81]]}, {"site": "S", "mean": 3.58, "tensor": [[3.53, -0.07, -0.21], [0.18, 3.59, 1.0], [0.14, 0.18, 3.61]]}, {"site": "O1", "mean": -1.54, "tensor": [[-1.54, -0.45, -0.57], [-0.69, -1.54, -0.82], [-0.79, -0.66, -1.54]]}, {"site": "O2", "mean": -1.7, "tensor": [[-1.2, 0.59, 0.52], [0.68, -2.18, -1.01], [0.57, -0.87, -1.73]]}, {"site": "O3", "mean": -1.31, "tensor": [[-1.44, -0.41, 0.36], [-0.4, -1.33, 0.15], [0.29, 0.28, -1.14]]}, {"site": "O4", "mean": -1.34, "tensor": [[-1.29, 0.44, -0.18], [0.42, -1.65, 0.16], [-0.19, 0.2, -1.09]]}, {"site": "F1", "mean": -1.18, "tensor": [[-0.6, -0.01, 0.07], [0.03, -1.0, 0.68], [0.02, 0.73, -1.95]]}, {"site": "F2", "mean": -1.11, "tensor": [[-1.52, -0.15, -0.38], [-0.23, -0.97, -0.09], [-0.31, -0.14, -0.85]]}, {"site": "F3", "mean": -1.09, "tensor": [[-1.62, 0.12, 0.25], [0.14, -0.75, -0.06], [0.26, -0.04, -0.9]]}], "infrared_active_frequencies_cm-1": [102, 113, 125, 138, 142, 152, 160, 171, 187, 197, 208, 214, 222, 238, 240, 257, 265, 275, 333, 349, 415, 457, 485, 507, 530, 545, 595, 641, 650, 958, 1016, 1136, 1206], "permittivity_that_each_adds": [0.68, 0.05, 0.1, 0.01, 0.05, 0.03, 0.18, 0.3, 0.12, 0.05, 0.19, 0.12, 0.01, 0.12, 0.06, 0.29, 0.14, 0.02, 0.38, 0.17, 0.03, 0.02, 0.02, 0.22, 0.03, 0.14, 0.01, 0.03, 0.02, 0.09, 0.09, 0.06, 0.05], "other_optical_frequencies_cm-1": [76, 92, 97, 123, 131, 150, 154, 179, 185, 198, 199, 215, 223, 230, 247, 277, 287, 298, 447, 467, 474, 504, 561, 598, 639, 650, 984, 1050, 1167, 1228], "highest_polar_longitudinal_frequency_cm-1": 1253}, "ground_state": {"method": "r²SCAN+U", "program": "dft", "energy_above_hull_meV_per_atom": 0, "magnetic_order": "ferrimagnetic"}, "notes_on_the_results": {"notes": ["Of the 3.88 that the ions add to the mean permittivity, 0.68 comes from the vibration at 102 cm⁻¹ (kinetic energy 75% Na and 13% O) and 0.38 from that at 333 cm⁻¹ (51% V and 39% O). The polar vibrations' mean frequency, weighted by what each adds and taken over inverse squares, is 176 cm⁻¹.", "The lowest optical vibration's kinetic energy is 41% O, 35% Na and 22% F, and the highest one's 55% O and 45% S.", "The structure's symmetry forbids piezoelectricity.", "For comparison, the crystal was relaxed again and calculated wholly in PBEsol, with a U of 2.4 eV on V. Its volume there is 1.3% larger. Its gap on the k-mesh is then 1.75 eV. That gives a mean electronic permittivity of 2.52 and a static one of 6.89, with the lowest vibration at 72 cm⁻¹. That relaxation, and any run in PBEsol with phonons or Berry phases, count in this record's times, but not in its values.", "The remaining notes are on the crystal's structure and ground state.", "Its opposed V moments are equal, as in an antiferromagnet, and it counts as ferrimagnetic only because no symmetry relates their sites."]}, "run_times": {"this_property": ["r²SCAN+U finite-difference Γ-point phonons with their ground state (22 atoms, 72 k-points, spin-polarised): 1.8 h on 16 vCPUs (AMD EPYC).", "r²SCAN+U single point with Berry-phase polarisation, 67 runs (22 atoms, 100 k-points, spin-polarised): 20 to 63 s each on 16 vCPUs (AMD EPYC), summing to 51 min.", "HSE06 single point (22 atoms, 3×3×3 k-mesh, spin-polarised): 18 min on 16 vCPUs (AMD EPYC).", "HSE06 DFPT permittivity and Born charges with their ground state (22 atoms, 3×3×3 k-mesh, further k-points of its own for the field's response, spin-polarised): 5.8 min on 32 vCPUs (AMD EPYC).", "PBEsol+U single point, 4 runs (22 atoms, spin-polarised): from 14 s (3×3×3 k-mesh, light settings) to 28 s (36 k-points) on 4 vCPUs (AMD EPYC), summing to 83 s.", "PBEsol+U single point (22 atoms, 150 k-points, spin-polarised): 24 s on 16 vCPUs (AMD EPYC).", "PBEsol+U search for the lowest filling of the orbitals, 2 runs (22 atoms, 12 k-points, spin-polarised, light settings): 13 s to 2.0 min each on 4 vCPUs (AMD EPYC).", "PBEsol+U relaxation (22 atoms, 36 k-points, spin-polarised, 7 steps): 21 s on 16 vCPUs (AMD EPYC).", "PBEsol+U single point with band energies, 2 runs (22 atoms, 150 k-points, spin-polarised): 22 s (bands at 51 k-points) and 41 s (bands at 157 k-points) on 16 vCPUs (AMD EPYC).", "PBEsol+U DFPT Γ-point phonons, permittivity and Born charges with their ground state (22 atoms, 72 k-points, 288-point k-mesh for the field's response in a reduced basis, spin-polarised): 42 min on 32 vCPUs (AMD EPYC).", "Together these used 72 vCPU-hours."]}}